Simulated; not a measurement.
{"formula": "AgNb3O8", "space_group": "Ibam", "property": "lattice thermal conductivity", "of": {"temperature_K": 300}, "method": {"name": "the phonons' Boltzmann equation with three-phonon, four-phonon and isotope scattering, and wave-like tunnelling between branches, on forces from r²SCAN", "program": "The DFT code, phono3py 4.13 and FourPhonon 1.3, with our own scripts for the force constants", "known_error": "In our test of r²SCAN near 300 K on 7 crystals with such strongly damped phonons, it was typically a factor of 1.4 from the measured value, and mostly too low."}, "notes": ["The conductivity is a mean over directions, for the perfect lattice as it is at 0 K, whether or not that survives to this temperature.", "The force constants were fitted to the forces in 58 randomly displaced supercells, with Born charges found by perturbation theory with r²SCAN.", "The strongest bonds set the cubic forces' share, which says little of a loosely held atom.", "The carriers' medians are weighted by the heat that each mode carries, and that of the free path needn't be the product of the other two. These medians follow whichever modes still carry the heat, so more scattering can raise them.", "Branches are counted from the lowest at each wavevector.", "The phonons' mesh has 250 wavevectors, and a listed mode's share of the heat is that of all its equivalent wavevectors together. The modes nearest Γ also stand for the longer waves that the mesh misses, so their shares, and those of the lowest frequencies, depend on the mesh.", "Tunnelling between branches is in the conductivity, and is left out of the shares of the heat and of the medians.", "The grains' walls are taken to scatter every phonon. The values by axis within one grain have the bulk crystal's tunnelling.", "An element's sites are numbered in the order in which the structure lists them.", "Wavevectors q are in the reciprocal axes of the conventional cell.", "The remaining notes are on the crystal's structure and ground state.", "The measured crystal that matches it was made under high pressure, and may be only metastable at normal pressure.", "A real form can lie above another if it is made at high pressure or temperature. DFT can also misrank two forms, as r²SCAN puts rutile above anatase, and hcp Co above bcc.", "r²SCAN puts Cu's and Ag's filled d levels too high, so such a compound's gap is typically 0.8 to 1.5 eV too narrow, and can close."], "caution": "Some of these results are doubtful; see the notes after them.", "structure": {"cell": {"a": 7.396, "b": 10.359, "c": 7.048}, "sites": [["Ag", "4a", 0, 0, 0.25], ["Nb", "4b", 0.5, 0, 0.25], ["Nb", "8j", 0.2453, 0.2338, 0], ["O", "8j", 0.0124, 0.1684, 0], ["O", "8j", 0.1097, 0.5744, 0], ["O", "16k", 0.1924, 0.3581, 0.1994]], "relaxed_in": "r²SCAN", "starting_structure": "a measured one from the Crystallography Open Database"}, "values": {"conductivity_W_per_m_K": 2.1, "conductivity_by_axis_W_per_m_K": {"a": 2.4, "b": 2.1, "c": 1.9}, "isotopically_pure_conductivity_W_per_m_K": 2.1, "conductivity_in_100_nm_grains_W_per_m_K": 2.0, "conductivity_by_axis_within_one_100_nm_grain_W_per_m_K": {"a": 2.2, "b": 2.0, "c": 1.9}, "frequency_below_which_heat_is_carried_in_100_nm_grains_cm-1": {"50%": 133, "90%": 568}, "percent_of_heat_by_the_lowest_three_branches_in_100_nm_grains": 31, "lattice_thermal_diffusivity_mm2_per_s": 0.76, "isochoric_heat_capacity_MJ_per_m3_K": 2.81, "heat_carriers": {"median_free_path_nm": 1.8, "median_speed_km_per_s": 2.3, "median_lifetime_ps": 0.78, "percent_of_heat_capacity_that_carries_half_the_heat": 5.3}, "frequency_below_which_heat_is_carried_cm-1": {"50%": 122, "90%": 548}, "percent_of_heat_by_frequency_cm-1": {"0 to 100": 43, "100 to 200": 26, "200 to 300": 8, "300 to 400": 7, "400 to 500": 3, "500 to 600": 4, "600 to 700": 4, "over 700": 5}, "percent_of_heat_by_branch": {"1": 10, "2": 17, "3": 8, "4": 1, "5": 1, "6": 2, "7 to 72": 61}, "modes_that_carry_the_most_heat": [{"branch": 3, "at": "q = (0, 1/5, 0)", "equivalent_wavevectors": 2, "frequency_cm-1": 46, "speed_km_per_s": 6.6, "lifetime_ps": 7.3, "percent_of_heat": 4.0}, {"branch": 2, "at": "q = (1/5, 1/5, 0)", "equivalent_wavevectors": 4, "frequency_cm-1": 35, "speed_km_per_s": 2.9, "lifetime_ps": 14, "percent_of_heat": 3.8}, {"branch": 2, "at": "q = (1/5, 0, 0)", "equivalent_wavevectors": 2, "frequency_cm-1": 38, "speed_km_per_s": 3.8, "lifetime_ps": 9.8, "percent_of_heat": 2.9}, {"branch": 3, "at": "q = (1/5, 0, 0)", "equivalent_wavevectors": 2, "frequency_cm-1": 52, "speed_km_per_s": 3.9, "lifetime_ps": 5.7, "percent_of_heat": 1.8}, {"branch": 2, "at": "q = (0, 1/5, 0)", "equivalent_wavevectors": 2, "frequency_cm-1": 27, "speed_km_per_s": 3.4, "lifetime_ps": 12, "percent_of_heat": 1.7}, {"branch": 1, "at": "q = (1/5, 0, 0)", "equivalent_wavevectors": 2, "frequency_cm-1": 28, "speed_km_per_s": 2.9, "lifetime_ps": 8.5, "percent_of_heat": 1.4}, {"branch": 1, "at": "q = (1/5, 0, 1/5)", "equivalent_wavevectors": 4, "frequency_cm-1": 36, "speed_km_per_s": 3.7, "lifetime_ps": 2.4, "percent_of_heat": 1.1}, {"branch": 1, "at": "q = (1/5, 1/5, 1/5)", "equivalent_wavevectors": 8, "frequency_cm-1": 37, "speed_km_per_s": 2.5, "lifetime_ps": 2.8, "percent_of_heat": 1.1}], "heat_capacity_weighted_anharmonic_linewidth_percent_of_frequency": 5.2, "cubic_forces_at_classical_thermal_displacements_percent_of_harmonic": 13, "four_phonon_percent_of_heat_carrying_phonons_scattering": 11, "tunnelling_percent_of_conductivity": 41}, "ground_state": {"method": "r²SCAN", "program": "dft", "energy_above_hull_meV_per_atom": 9, "magnetic_order": "none"}, "notes_on_the_results": {"notes": ["The conductivity would be 8% higher without four-phonon scattering, and 2% lower in the relaxation-time approximation.", "Our own correction for the longest sound waves, which phono3py's mesh samples poorly, gives 5% of the conductivity.", "Tunnelling isn't calculated again for the mean values without four-phonon scattering, with one isotope of each element and in grains, but is held at 0.88 W/(m K).", "By the fitted force constants, the lowest optical mode at Γ is 63 cm⁻¹, moving the atoms mostly along a, with 98% of its kinetic energy on Ag; and the lowest mode of the waves that double the cell, at q = (0, 1/2, 1/2), is 54 cm⁻¹, with 44% of its kinetic energy on Ag, 43% on Nb (32% on Nb2 and 11% on Nb1) and 14% on O.", "At 300 K its phonons are strongly damped. Heat then also shifts their frequencies, which is left out, and can change the value by a third or more.", "The fitted force constants give no imaginary phonon.", "Its harmonic spectrum, by frozen waves, leaves it unsettled whether any mode is imaginary. The lowest came out at 10i cm⁻¹ at q = (0, 0, 1/3).", "The remaining notes are on the crystal's structure and ground state.", "The crystal lies 9 meV per atom above another structure of this formula, one built by analogy with a form of AgTa₃O₈, in space group P2_1/c."]}, "run_times": {"this_property": ["Drawing of randomly displaced supercells: 2 s on 4 vCPUs (AMD EPYC).", "r²SCAN single point, 62 runs: from 17 s (72 atoms, 9 k-points) to 57 s (120 atoms, 12 k-points) on 16 vCPUs (AMD EPYC), summing to 36 min.", "r²SCAN DFPT permittivity and Born charges with their ground state (24 atoms, 72 k-points, further k-points of its own for the field's response): 84 s on 4 vCPUs (Intel Xeon 6975P-C).", "phono3py and FourPhonon, phonon Boltzmann transport with three-phonon scattering and randomly sampled four-phonon processes, after a fit of force constants to given forces (24 atoms, 250 three-phonon q-points): 3.2 min on 16 vCPUs (AMD EPYC).", "Together these used 11 vCPU-hours."]}}